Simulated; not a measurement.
{"formula": "PbTiO3", "space_group": "C2/c", "property": "band gap under pressure", "method": {"name": "r²SCAN, from cells of slightly less and more volume with the shape and atoms relaxed, at 0 K", "program": "dft", "known_error": "In our tests of r²SCAN on nine mostly stiff crystals without moments, the gap's dE/d ln V was on average 1.0 eV from the measured one and its dE/dP 7 meV per GPa, though a soft crystal's error per GPa can be many times that."}, "notes": ["The slopes leave out spin–orbit coupling, which can change them.", "The remaining notes are on the crystal's structure and ground state.", "In a wide-gap oxide of Ti, V, Nb, Ta, Mo or W, the gap in r²SCAN is typically 0 to 15% below the measured edge of absorption, by our tests."], "caution": "Some of these results are doubtful; see the notes after them.", "structure": {"cell": {"a": 10.282, "b": 11.968, "c": 5.163, "beta": 88.39}, "sites": [["Pb", "8f", 0.1973, 0.1523, 0.2499], ["Ti", "4e", 0, 0.4304, 0.25], ["Ti", "4e", 0, 0.6977, 0.25], ["O", "8f", 0.0962, 0.4388, 0.9158], ["O", "8f", 0.102, 0.323, 0.4198], ["O", "8f", 0.1381, 0.2159, 0.8516]], "relaxed_in": "r²SCAN", "starting_structure": "a calculated one from the Alexandria database"}, "values": {"gap_slope_with_pressure_meV_per_GPa": -23.4, "gap_slope_with_log_volume_eV": 0.83, "least_direct_gap_slope_with_log_volume_eV": 1.95, "hydrostatic_bulk_modulus_GPa": 35.5}, "measured": ["Measured on PbTiO3 (P4mm): bulk modulus 81.56 GPa.", "Measured on PbTiO3 (tetragonal perovskite, P4mm): bulk modulus 88 GPa (single crystal, Brillouin light scattering)."], "ground_state": {"method": "r²SCAN", "program": "dft", "energy_above_hull_meV_per_atom": 44, "band_gap_eV": 3.01, "band_gap_with_spin_orbit_eV": 2.92, "magnetic_order": "none"}, "notes_on_the_results": {"notes": ["With 2% less and more volume (steps of 0.02 in ln V), and the shape and atoms relaxed, the pressure changes by +0.72 and −0.70 GPa, which is a bulk modulus of 35.5 GPa. Each 1% of volume changes a by 0.20%, b by 0.70% and c by 0.11%, and the angles too.", "The r²SCAN gap changes by −18 meV when squeezed and by +15 meV when stretched, so dE/d ln V is 0.83 eV and dE/dP is −23.4 meV per GPa.", "The least direct gap changes by −43 meV when squeezed and by +35 meV when stretched, so its dE/d ln V is 1.95 eV and its dE/dP is −55.0 meV per GPa.", "A slope of under 1 eV in the volume is within the method's error, so even its sign is unsure.", "The remaining notes are on the crystal's structure and ground state.", "The crystal's relaxation moved far from the starting structure.", "The crystal lies 44 meV per atom above another structure of this formula, a measured one (COD 2107521) in space group P4mm."]}, "run_times": {"this_property": ["r²SCAN relaxation in a fixed cell, 7 runs (20 atoms, 128 k-points): from 19 s (5 steps) to 56 s (6 steps) on 16 vCPUs, summing to 4.1 min.", "r²SCAN single point with band energies, 3 runs (20 atoms, 30 k-points): from 7 s (bands at 26 k-points) to 18 s (bands at 51 k-points) on 16 vCPUs (Intel Xeon), summing to 35 s.", "Together these used 74 vCPU-minutes."]}}